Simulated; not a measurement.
{"formula": "Ce4OS4Cl2", "space_group": "Cmc2_1", "property": "magnetic ground state among collinear orders", "method": {"name": "r²SCAN", "program": "dft", "known_error": "On compounds of Ce, Yb and the actinides in our tests, it told rightly whether a magnet has a net moment or is an antiferromagnet in 29 of 41, and gave moments to 30 of 43 that have no magnetic order. Its competing phases and elements may have used any of our builds. Put on one zero, their energies agreed within 0.13 meV per atom in nine of ten, but about one magnetic run in fifty ended in another state."}, "notes": ["The moments are spins alone, and a site's is that within a sphere whose radius is about 0.4 of its atom's shortest bond.", "A label such as Ce1 counts that element's sites, in the structure's order.", "r²SCAN leaves the 4f electron of trivalent Ce at the Fermi level, which can make an insulator a metal. A partly filled 4f shell has several states in r²SCAN, and a calculation can end in one that is up to 0.1 eV per atom above the lowest.", "Beside the open 4f shell of trivalent Ce, Eu or Yb, the gap in r²SCAN usually opens at the 4f levels, and was 4 to 8 times too narrow in our tests on five oxides.", "The moment on Ce is the spin alone, without the orbital moment, which opposes the spin and is usually larger."], "caution": "Some of these results are doubtful; see the notes after them.", "values": {"magnetic_order": "ferromagnetic", "kind_of_order_is_decided_in_this_method": false, "net_moment_μB_per_formula_unit": 4.0, "magnetisation_T": 0.18, "site_moments_μB": {"Ce1": 0.97, "Ce2": 0.94, "Ce3": 0.94}}, "structure": {"cell": {"a": 9.202, "b": 16.152, "c": 6.979}, "sites": [["Ce", "4a", 0, 0.1816, 0], ["Ce", "4a", 0, 0.306, 0.45], ["Ce", "8b", 0.2069, 0.1011, 0.4701], ["O", "4a", 0, 0.1679, 0.3506], ["S", "4a", 0, 0.0394, 0.7508], ["S", "4a", 0, 0.367, 0.0735], ["S", "8b", 0.2067, 0.2389, 0.7357], ["Cl", "8b", 0.1987, 0.4348, 0.5755]], "relaxed_in": "r²SCAN", "starting_structure": "a calculated one from the Materials Project"}, "ground_state": {"method": "r²SCAN", "program": "dft", "energy_above_hull_meV_per_atom": 20}, "notes_on_the_results": {"notes": ["By their coarse meshes of k-points, the list's energies can be several meV off.", "One compound that might be among its lowest competing phases, Ce₁₀OS₁₄ (from the Materials Project, space group I4_1/acd, with 100 atoms in its primitive cell), went uncalculated, so the energy above the hull may be too low.", "The magnetic order is undecided, since the lowest states are too close to rank with confidence. One of them has opposed spins and no net moment, and the values are for another. The pairs that S or Cl bridges at over 140° are Ce–S–Ce at 5.39 to 6.18 Å (144 to 168°); and Ce–Cl–Ce at 5.48 Å (140°).", "This is the lowest state found from 60 collinear starts. The list's distances and energies, per Ce, are from rougher runs with fewer k-points, on the structure relaxed from parallel spins. With the two compared states relaxed and with the full k-points, the best other state (spins opposed in all of the Ce1–Ce2 pairs at 3.72 Å, none of Ce3–Ce3 at 3.80 Å, none of Ce1–Ce3 at 4.02 Å, none of Ce1–Ce2 at 4.31 Å, all of Ce3–Ce3 at 5.38 Å, half of Ce2–Ce3 at 5.49 Å and half of Ce3–Ce3 at 6.02 Å) lies 0.9 meV per Ce higher. The gap depends on the order: in r²SCAN and on the same k-points, another state, with opposed spins and no net moment, has a gap that is 0.09 eV wider. The list leaves out further states, from −35 up."]}}